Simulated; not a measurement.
{"formula": "Nb2V", "space_group": "I4/mmm", "property": "magnetic ground state among collinear orders", "method": {"name": "r²SCAN", "program": "dft", "known_error": "On metals of V to Ni other than oxides and halides in our tests, it told rightly whether a magnet has a net moment or is an antiferromagnet in 82 of 96, made strong magnets' net moments 14% too large on average, and gave moments to 13 of 22 that have no magnetic order. Its competing phases and elements may have used any of our builds. Put on one zero, their energies agreed within 0.13 meV per atom in nine of ten, but about one magnetic run in fifty ended in another state."}, "notes": ["The moments are spins alone, and a site's is that within a sphere whose radius is about 0.4 of its atom's shortest bond.", "Plain r²SCAN's moments in the antiferromagnetic metals that we tested were about right where the measured ones are large, but 1 to 2 μB too high where those are about 2 μB or less. Plain r²SCAN also gives moments, small or large, to many metals that have no magnetic order."], "caution": "Some of these results are doubtful; see the notes after them.", "values": {"magnetic_order": "antiferromagnetic", "kind_of_order_is_decided_in_this_method": true, "net_moment_μB_per_formula_unit": 0.0, "site_moments_μB": {"Nb": [0.17, -0.17], "V": [1.21, -1.21]}, "list_of_orders": [{"order": "the ground state's order (spins opposed in half of the V–V pairs at 3.22 Å, half at 4.55 Å and 1/4 at 5.34 Å)", "energy_meV_per_magnetic_atom": -26}, {"order": "spins opposed in all of the V–V pairs at 3.22 Å, none at 4.55 Å and half at 5.34 Å", "energy_meV_per_magnetic_atom": -9.3}, {"order": "parallel spins", "energy_meV_per_magnetic_atom": 0}, {"order": "spins opposed in half of the V–V pairs at 3.22 Å, half at 4.55 Å and 3/4 at 5.34 Å (0.9 μB on V)", "energy_meV_per_magnetic_atom": 8.4}]}, "structure": {"cell": {"a": 3.227, "c": 9.641}, "sites": [["Nb", "4e", 0, 0, 0.3376], ["V", "2a", 0, 0, 0]], "relaxed_in": "r²SCAN", "starting_structure": "a calculated one from the Alexandria database"}, "ground_state": {"method": "r²SCAN", "program": "dft", "energy_above_hull_meV_per_atom": 66}, "notes_on_the_results": {"notes": ["By their coarse meshes of k-points, the list's energies can be several meV off.", "Spins are opposed in half of the V–V pairs at 3.23 Å and in half at 4.56 Å. The spins form (110) layers 2.3 Å apart, two up and two down.", "This is the lowest state found from seven collinear starts. The list's distances and energies, per V, are from rougher runs with fewer k-points, on the structure relaxed from parallel spins. With the two compared states relaxed and with the full k-points, this state lies 29 meV per V below parallel spins. The list leaves out further states, from +19.0 up.", "In its magnetic order, a distortion strains the crystal by up to 1.0% and shifts atoms by up to 0.02 Å, which is averaged out in the structure that is given."]}}